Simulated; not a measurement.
{"formula": "FeZrI6", "space_group": "P-31m", "property": "effective masses", "method": {"name": "r²SCAN+U+rVV10 without spin–orbit coupling or phonons, as the bare bands' conductivity masses, averaged over each edge's carriers at 300 K", "program": "The DFT code and BoltzTraP2 26.3.1", "known_error": "We have no test on magnets, whose masses depend strongly on the functional and the U."}, "notes": ["A carrier's mass is the harmonic mean over directions.", "The distance to the next band is the least at one k-point, among the states within 0.1 eV of the edge.", "Spin–orbit coupling on its heavy atoms can change the masses markedly.", "The moments are held in their order, which a real crystal may have lost at 300 K. Another order, even of nearly the same energy, can halve or double a heavy mass.", "These masses can depend strongly on the U, and with the same U two codes differed by a quarter in one of our tests. Real carriers in such a crystal may hop as small polarons, which are left out.", "The remaining notes are on the crystal's structure and ground state.", "In our tests on five chlorides and bromides, the gap in r²SCAN with a U was up to 1.5 eV too narrow.", "With spin–orbit coupling a gap in r²SCAN+U+rVV10 is usually too narrow, so it needn't be nearer the real one than the gap without.", "r²SCAN+U+rVV10 can choose the wrong magnetic order, or give one to a crystal that really has none."], "values": {"electron_mass_mₑ": 2.7, "electron_masses_by_direction_mₑ": {"in the ab plane": 1.9, "along c": 15}, "electron_density_of_states_mass_mₑ": 5.7, "effective_density_of_conduction_states_at_300_K_per_cm3": 3.4e+20, "distance_to_the_next_conduction_band_of_its_spin_eV": 0.0, "hole_mass_mₑ": 1.3, "hole_masses_by_direction_mₑ": {"in the ab plane": 1.2, "along c": 1.5}, "hole_density_of_states_mass_mₑ": 1.9, "effective_density_of_valence_states_at_300_K_per_cm3": 6.5e+19, "distance_to_the_next_valence_band_of_its_spin_eV": 0.12}, "structure": {"cell": {"a": 7.198, "c": 6.662}, "sites": [["Fe", "1a", 0, 0, 0], ["Zr", "1b", 0, 0, 0.5], ["I", "6k", 0.3215, 0, 0.2473]], "relaxed_in": "r²SCAN+U+rVV10 (U = 2.5 eV on Fe)", "starting_structure": "a calculated one from the Alexandria database"}, "ground_state": {"method": "r²SCAN+U+rVV10", "program": "dft", "energy_above_hull_meV_per_atom": 3, "magnetic_order": "antiferromagnetic"}, "notes_on_the_results": {"notes": ["The magnetic cell is twice as large as the crystal's primitive cell. That folds the bands, so the next band can be the same one, brought from another wavevector.", "The remaining notes are on the crystal's structure and ground state.", "The crystal's relaxation began in space group C2/m with 8 atoms in the primitive cell, and ended within 0.03 Å of the higher symmetry of space group P-31m."]}, "run_times": {"this_property": ["r²SCAN+U+rVV10 single point with band energies, 5 runs (16 atoms, 80 k-points, spin-polarised): from 23 s (bands at 33 k-points) to 3.8 min (bands at 320 k-points) on 16 vCPUs, summing to 11 min.", "BoltzTraP2, band interpolation and Boltzmann transport (16 atoms, 34 bands, 484 irreducible k-points): 8 s on 4 vCPUs (AMD EPYC).", "Together these used 2.9 vCPU-hours."]}}